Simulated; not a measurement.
{"material": "GaN with Ca on 16.7% of the cation sites and Si on 16.7% of the cation sites, as a (0001) film at -2% biaxial strain", "series": ["GaN with 8 X on cation sites and 8 Si on cation sites, in a cell of 48 formula units, as a film at -2% strain: the element X changes", "GaN with 8 Ca on cation sites and 8 X on cation sites, in a cell of 48 formula units, as a film at -2% strain: the element X changes", "GaN with n Ca on cation sites and n Si on cation sites, in a cell of 48 formula units, as a film at -2% strain: the number n changes", "GaN with 8 Ca on cation sites and 8 Si on cation sites, in a cell of 48 formula units, as a film: the strain changes"], "method": "Plane-wave PAW DFT in our DFT code, with static nuclei, in a neutral periodic cell of 48 formula units, Ga32Ca8Si8N48. Structures were searched with the learned potential PET-MAD, which also proposed the steps, and relaxed on r²SCAN+rVV10's forces at the k-point (¼, ¼, ¼). Values in r²SCAN, PBEsol and LDA are each relaxed again in that functional, on its own lattice, and HSE06's are single points on the r²SCAN+rVV10 structures. Energies, gaps and charges are taken on four k-points that include Γ, after a search for lower electronic states, which also tries spin in the main method, and in the others if the gap is narrow. A gap is between the last filled and the first empty level there, a defect's included. The smooth cutoff is centred at 570 eV, or 510 eV in HSE06. The film is a bulk cell with no surfaces, whose plane is held at this strain from the same composition's stress-free wurtzite phase (positive is tensile). Its height is free. The cations are in one fixed quasi-random arrangement. Coordinations are Hoppe's effective ones, with their weighted bond lengths. The layered structure is the wurtzite's own cell, relaxed with each column's mean buckling held at zero, so it needn't be a minimum. Two cells' levels are lined up by the mean electrostatic potential at their N atoms. There is no vibrational, surface or interface energy.", "known_errors": ["The checks against measurements give mean differences, for r²SCAN+rVV10 unless another method is named. Our marks were set beforehand. A value's is in brackets, and changes between compositions or stresses have to be within 50% of their size, with 80% going the right way.", "The lattice constant a, against AlScN and GaScN films: 0.8% off on 13 values (mark 1%); the changes are 31% off; 9 of 9 go the right way. This met our marks.", "The ratio c/a, against AlScN, AlBN, GaScN and ZnMgO films: 0.9% off on 20 values (mark 1.5%); the changes are 33% off; 12 of 12 go the right way. This met our marks.", "The HSE06 gap, against AlScN, AlBN, AlYN and ZnMgO films: 12% off on 13 values (mark 10%); the changes are 39% off; 7 of 8 go the right way. This missed our marks.", "The dopant's share past which rock salt is lower than wurtzite, against where it first appears in films: 33% off on 4 values (mark 25%). This missed our marks. It's 49% against 35 to 40% in AlScN, 37% against 58% in ZnMgO, and 19% against 30% in AlCrN.", "Other dopants weren't checked, nor the effects of vacancies or strain.", "VASP's r²SCAN+rVV10 differs by 1% on 7 energies (of 339 meV per formula unit on average).", "In undoped crystals, on 33 energies (of 350 meV per formula unit on average), the differences from the RPA are 3% for r²SCAN+rVV10, 5% for r²SCAN, 9% for PBEsol, 6% for LDA and 4% for HSE06.", "A doped cell's stress-free phases are searched twice, the second time harder. So a lower form may remain.", "Another quasi-random arrangement of the dopants changed 36 energies between phases by 5% on average, and 27 meV per formula unit at most."], "energy_over_the_wurtzite_phase_meV_per_formula_unit": {"layered hexagonal (held flat)": {"r²SCAN+rVV10": 534.9, "r²SCAN": 517.9, "PBEsol": 503.3, "LDA": 530.2, "HSE06": 522.2, "methods_agree_on_the_sign": "yes"}}, "lowest_of_these": {"r²SCAN+rVV10": "wurtzite", "r²SCAN": "wurtzite", "PBEsol": "wurtzite", "LDA": "wurtzite", "HSE06": "wurtzite"}, "changes": {"from": "GaN with Ca on 16.7% of the cation sites and Si on 16.7% of the cation sites, as a (0001) film at 0% biaxial strain", "the layered hexagonal (held flat) phase's energy over the wurtzite phase's, in meV per formula unit": {"r²SCAN+rVV10": 32.5, "r²SCAN": 21.5, "PBEsol": 32.9, "LDA": 42.3, "HSE06": 14.3, "methods_agree_on_the_sign": "yes"}, "the wurtzite phase's gap, in eV": {"r²SCAN+rVV10": 0.09, "r²SCAN": 0.09, "PBEsol": 0.08, "LDA": 0.09, "HSE06": 0.09, "methods_agree_on_the_sign": "yes"}, "the wurtzite phase's last filled and first empty levels, in eV": {"HSE06": [0.04, 0.13]}}, "phases": {"wurtzite": {"search": "PET-MAD relaxed 17 starts, of which 17 kept this phase, and r²SCAN+rVV10 refined 1.", "r²SCAN+rVV10": {"a_A": 3.169, "c_A": 5.276, "c_over_a": 1.665, "mean_u": 0.3744, "least_and_most_buckling_of_a_column_A": [0.33, 0.85], "volume_per_cation_site_A3": 22.94, "by_element": {"Ga": {"coordination": 3.8, "bond_A": 1.93, "bader_charge_e": 1.65}, "Ca": {"coordination": 4.0, "bond_A": 2.238, "bader_charge_e": 1.44}, "Si": {"coordination": 3.8, "bond_A": 1.762, "bader_charge_e": 3.14}, "N": {"coordination": 3.3, "bond_A": 1.89, "bader_charge_e": -1.86}}, "mean_stress_in_the_plane_GPa": -7.3}, "r²SCAN": {"a_A": 3.176, "c_A": 5.288}, "PBEsol": {"a_A": 3.173, "c_A": 5.284}, "LDA": {"a_A": 3.143, "c_A": 5.236}, "gap_eV": {"r²SCAN+rVV10": 1.88, "r²SCAN": 1.87, "PBEsol": 1.45, "LDA": 1.67, "HSE06": 2.74}}, "layered hexagonal (held flat)": {"r²SCAN+rVV10": {"a_A": 3.169, "c_A": 5.77, "c_over_a": 1.821, "mean_u": 0.5, "least_and_most_buckling_of_a_column_A": [0.0, 0.0], "volume_per_cation_site_A3": 25.08, "by_element": {"Ga": {"coordination": 3.3, "bond_A": 1.892, "bader_charge_e": 1.6}, "Ca": {"coordination": 4.5, "bond_A": 2.325, "bader_charge_e": 1.47}, "Si": {"coordination": 3.7, "bond_A": 1.741, "bader_charge_e": 3.12}, "N": {"coordination": 2.9, "bond_A": 1.856, "bader_charge_e": -1.83}}, "mean_stress_in_the_plane_GPa": -5.0}, "r²SCAN": {"a_A": 3.176, "c_A": 5.826}, "PBEsol": {"a_A": 3.173, "c_A": 5.776}, "LDA": {"a_A": 3.143, "c_A": 5.691}, "gap_eV": {"r²SCAN+rVV10": 1.06, "r²SCAN": 1.03, "PBEsol": 0.74, "LDA": 0.91, "HSE06": 1.87}, "last_filled_and_first_empty_levels'_shifts_from_the_wurtzite_phase_eV": {"HSE06": [0.09, -0.79]}}}, "r²SCAN+rVV10_structure_of_the_wurtzite_phase": {"cell_A": [[9.506, 0.0, 0.0], [0.0, 10.976, 0.0], [0.0, 0.0, 10.552]], "fractional_positions": {"Ga": "0.9947 0.9963 0.9982; 0.1758 0.2461 0.0011; 0.0015 0.1568 0.2477; 0.0013 0.9969 0.4988; 0.1697 0.2565 0.5006; 0.0019 0.1686 0.7479; 0.1705 0.4222 0.7369; 0.9885 0.6640 0.2494; 0.1649 0.9113 0.2482; 0.0017 0.5006 0.5038; 0.0014 0.6650 0.7458; 0.1519 0.9053 0.7484; 0.3366 0.1584 0.2470; 0.4988 0.4197 0.2540; 0.5010 0.2583 0.4960; 0.3261 0.5003 0.0180; 0.4984 0.7321 0.0033; 0.5077 0.9151 0.2573; 0.5095 0.7498 0.4944; 0.5134 0.9056 0.7501; 0.8419 0.2550 0.9960; 0.6705 0.1688 0.2541; 0.6667 0.0045 0.5022; 0.8389 0.2484 0.4977; 0.6669 0.1785 0.7437; 0.8414 0.4161 0.7456; 0.6723 0.4948 0.0074; 0.8272 0.9146 0.2609; 0.6704 0.4988 0.4958; 0.8329 0.7522 0.5062; 0.6747 0.6633 0.7425; 0.8349 0.9280 0.7450", "Ca": "0.1576 0.4037 0.2488; 0.3248 0.9875 0.9845; 0.3292 0.9989 0.5043; 0.3392 0.1648 0.7502; 0.5087 0.4299 0.7655; 0.3352 0.6949 0.7564; 0.6495 0.0209 0.9951; 0.8232 0.7581 0.9856", "Si": "0.0012 0.4966 0.9981; 0.1619 0.7333 0.0054; 0.1510 0.7464 0.4911; 0.5032 0.2659 0.0117; 0.3337 0.6624 0.2525; 0.3264 0.5028 0.5027; 0.8329 0.4191 0.2450; 0.6683 0.6632 0.2592", "N": "0.9938 0.9887 0.1862; 0.1667 0.2174 0.1765; 0.0050 0.1650 0.4325; 0.1751 0.4290 0.4550; 0.0053 0.0055 0.6809; 0.1502 0.2614 0.6803; 0.0093 0.1663 0.9351; 0.1559 0.4191 0.9535; 0.9663 0.5034 0.1669; 0.1723 0.7344 0.1831; 0.0025 0.6646 0.4347; 0.1446 0.8887 0.4271; 0.0015 0.5025 0.6871; 0.1399 0.7526 0.6521; 0.0253 0.6432 0.9424; 0.1329 0.8729 0.9389; 0.3372 0.9870 0.2063; 0.5072 0.2536 0.1845; 0.3347 0.1916 0.4252; 0.4866 0.4361 0.4392; 0.3299 0.9658 0.7207; 0.5179 0.2559 0.6679; 0.3601 0.1925 0.9589; 0.4954 0.4183 0.9855; 0.3435 0.5168 0.2011; 0.5029 0.7298 0.2065; 0.3138 0.6640 0.4276; 0.5202 0.9073 0.4340; 0.3239 0.5096 0.6629; 0.5317 0.7514 0.6663; 0.3167 0.6641 0.9701; 0.5104 0.8797 0.9279; 0.6704 0.0031 0.2052; 0.8363 0.2671 0.1882; 0.6707 0.1738 0.4348; 0.8419 0.4169 0.4144; 0.6663 0.0090 0.6873; 0.8392 0.2522 0.6833; 0.6578 0.2187 0.9326; 0.8511 0.4255 0.9378; 0.6790 0.5055 0.2038; 0.8131 0.7435 0.2075; 0.6722 0.6616 0.4245; 0.8336 0.9170 0.4455; 0.6987 0.5076 0.6692; 0.8395 0.7552 0.6943; 0.6410 0.6387 0.9219; 0.8368 0.9441 0.9185"}}, "run_times": ["one phase's search with PET-MAD, and its r²SCAN+rVV10 relaxations in our DFT code, 2 runs (96 atoms): 204 to 275 s each on 8 vCPUs (AMD EPYC).", "one phase's r²SCAN+rVV10 relaxations in our DFT code as a clamped film, with starts and steps from PET-MAD (96 atoms): 314 s on 8 vCPUs (Intel Xeon).", "one route's r²SCAN+rVV10 relaxations and elastic bands in our DFT code, with starts and steps from PET-MAD (96 atoms): 2,974 s on 8 vCPUs (AMD EPYC 9755).", "r²SCAN+rVV10 single points in our DFT code, with a search for lower electronic states and Bader charges (96 atoms): 617 s on 8 vCPUs (AMD EPYC 9755).", "the phases, bands and saddle relaxed again in r²SCAN, in our DFT code, with steps from PET-MAD (96 atoms): 1,511 s on 8 vCPUs (AMD EPYC 9755).", "r²SCAN single points in our DFT code, with a search for lower electronic states (96 atoms): 106 s on 8 vCPUs (AMD EPYC 9755).", "the phases, bands and saddle relaxed again in PBEsol, in our DFT code, with steps from PET-MAD (96 atoms): 1,210 s on 8 vCPUs (AMD EPYC 9755).", "PBEsol single points in our DFT code, with a search for lower electronic states (96 atoms): 78 s on 8 vCPUs (AMD EPYC 9755).", "the phases, bands and saddle relaxed again in LDA, in our DFT code, with steps from PET-MAD (96 atoms): 1,298 s on 8 vCPUs (AMD EPYC 9755).", "LDA single points in our DFT code, with a search for lower electronic states (96 atoms): 91 s on 8 vCPUs (AMD EPYC 9755).", "HSE06 single points in our DFT code, with a search for lower electronic states (96 atoms): 64 s on one H100."]}